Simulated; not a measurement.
{"formula": "Np2BrF6", "space_group": "C2/m", "property": "Bader charges", "method": {"name": "r²SCAN+U (U = 1 eV on Np), with Bader's analysis of the density", "program": "our DFT code", "known_error": "In our tests on over 100 crystals, our DFT code's and VASP's mean charges of an element differed by 0.01 e in the median, and by about 0.3 e at most, in perchlorates, where our DFT code's match a calculation with all the electrons."}, "notes": ["A Bader charge is not an oxidation state: in a salt it's usually smaller, and in an alloy it also counts how the atoms share the space.", "Our own script averages the atoms' charges, and gives any maximum of the density on a bond between two like atoms of a non-metal or metalloid to those atoms.", "The values leave out spin–orbit coupling.", "The remaining notes are on the crystal's structure and ground state.", "The ground state's moments on neptunium are the spins alone, without the orbital moments that spin–orbit coupling brings. The real moments on neptunium, and their order, may be quite different, or they may vanish.", "An order of f orbitals can distort a crystal far more here than it really does.", "The ground state's two gaps alone don't show whether spin–orbit coupling has inverted the bands.", "r²SCAN+U can choose the wrong magnetic order, or give one to a crystal that really has none."], "caution": "The crystal's structure or ground state is in some doubt; see the notes after the results.", "values": {"mean_charges_e": {"Np": 2.59, "Br": -0.56, "F": -0.77}, "mean_basin_volumes_Å3": {"Np": 16.9, "Br": 32.0, "F": 13.2}}, "structure": {"cell": {"a": 11.656, "b": 4.112, "c": 7.34, "beta": 124.49}, "sites": [["Np", "4i", 0.296, 0, 0.2931], ["Br", "2a", 0, 0, 0], ["F", "4i", 0.2064, 0, 0.5399], ["F", "4i", 0.2303, 0, 0.8923], ["F", "4i", 0.4953, 0, 0.6585]], "relaxed_in": "r²SCAN+U (U = 1 eV on Np)", "starting_structure": "a calculated one from the Alexandria database"}, "ground_state": {"method": "r²SCAN+U", "program": "our DFT code", "energy_above_hull_meV_per_atom": 61, "magnetic_order": "ferromagnetic", "kind_of_order_is_decided_in_this_method": false}, "notes_on_the_results": {"notes": ["The remaining notes are on the crystal's structure and ground state.", "The crystal's relaxation began in space group Immm with 9 atoms in the primitive cell, and didn't keep that symmetry.", "The magnetic order is undecided, since the lowest states are too close to rank with confidence."]}, "run_times": {"this_property": ["Our DFT code, r²SCAN+U single point with Bader charges (9 atoms, 288 k-points, spin-polarised): 38 s on 16 vCPUs (Intel Xeon)."]}}